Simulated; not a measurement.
{"material": "amorphous Ge₃₀Si₂₉As₁₀Te₃₁", "family": "selector and phase-change alloys", "design": {"base": "Te", "second": "Si", "second_percent": 29, "third": "As", "third_percent": 10, "fourth": "Ge", "fourth_percent": 30}, "nominal_atomic_percent": {"As": 10.0, "Ge": 30.0, "Si": 29.0, "Te": 31.0}, "method": "A learned potential (a NEP) cooled 6 melts of about 100 atoms (starting temperature 1200 K) at 0.7 K/ps, under 0.3 GPa, and another, PET-MAD, annealed them. r²SCAN+rVV10 then relaxed each glass's atoms and volume at 0 K. The melts were cooled under a load, which was chosen to bring six trial glasses near their measured densities. So fast a quench leaves more disorder than a real glass has, and the composition may really crystallise or unmix. The cells were relaxed in r²SCAN+rVV10 at one k-point, without spin, first by VASP and then more tightly by our DFT code, which moved a cell's atoms by up to 0.12 Å. The density, the neighbours, the spectrum and HSE06's levels are our DFT code's, of the cells as it left them. The moduli, the formation energy and any dielectric constant are VASP's, of the cells as VASP had left them. A cell counts as relaxed if no force is over 0.15 eV/Å. A learned potential proposes how the ions follow a strain or a field, and directions in which it slides are pinned. That can leave one cell's modulus a fifth too high. The moduli are Voigt's averages, an upper bound. Neighbours are counted within 0.4 Å of the sum of their covalent radii but not across four-membered rings, and their means are over the atoms. The mean bond length averages each kind of bond's median. The formation energy is from the elements' crystals and molecules, whose runs had their own cutoff and k-meshes, with no correction. The electrons' responses are plain r²SCAN's. The spectrum is our DFT code's, of independent electrons on a 2×2×2 mesh, with the empty bands raised by HSE06's shift. Tauc's line is fitted where α is 100,000 to 400,000 per cm. The index is at 1550 nm, from that spectrum alone. The index leaves out the defects' absorption, below the Tauc gap or under 0.25 eV in r²SCAN. A nearly gapless cell's index can be a fifth from the others'. In plain r²SCAN the mean gap of the cells is 0.36 eV at Γ, but 0.12 eV on the spectrum's mesh, so a gap at Γ can overstate a cell's band gap.", "check_against_measurements": {"summary": "Against measurements on chalcogenide films and glasses, this method's mean error, and its root-mean-square error in a change, were: density 3% low and 4% (32 cases, and 1 with no value); Young's modulus 14% low and 20% (32 cases); index 7% high and 11% (18 cases); dielectric constant κ 4% high and 24% (8 cases, and 2 with no value); Tauc gap 22% low and 29% (27 cases). Over amorphous materials of all sorts, they were 1% high and 2% for 50 bond lengths, and 1% high and 13% for 53 coordination numbers. Between like materials the Tauc gap did no better than predicting no change. There were too few cases to judge dielectric constant κ. No formation energy or thermal conductivity was compared. The check didn't have our DFT code's relaxation, spectra and levels, so the errors with those are untested.", "properties": {"density": {"bar": "met", "least_change_taken_as_resolved": "10%"}, "Young's modulus": {"bar": "missed, with an error in a change of 20%, against a bar of 13% and 44% for predicting no change", "least_change_taken_as_resolved": "22%"}, "refractive index": {"bar": "missed, with an error in a change of 11%, against a bar of 3.5% and 22% for predicting no change", "least_change_taken_as_resolved": "13%"}, "mean bond length": {"bar": "missed, with an error in a change of 2.7% among films, against a bar of 2% and 22% for predicting no change", "least_change_taken_as_resolved": "4%"}, "mean coordination number": {"bar": "missed, with an error in a change of 13% (15% among films), against a bar of 10% and 69% for predicting no change", "least_change_taken_as_resolved": "17%"}}, "failed": {"Tauc gap, between like materials": "an error in a change of 29%, against a bar of 9% and 24% for predicting no change"}}, "density_g_per_cm3": {"mean": 4.684, "standard_error": 0.04, "cells": 6}, "youngs_modulus_gpa": null, "refractive_index": {"mean": 4.191, "standard_error": 0.084, "cells": 6}, "tauc_gap_ev": {"mean": 0.646, "standard_error": 0.091, "cells": 6}, "mean_coordination": {"mean": 3.283, "standard_error": 0.006, "cells": 6}, "mean_bond_length_angstrom": {"mean": 2.515, "standard_error": 0.006, "cells": 6}, "formation_energy_ev_per_atom": {"mean": 0.099, "standard_error": 0.003, "cells": 6}, "reuss_lower_bound_on_youngs_modulus_gpa": null, "neighbours": {"As": {"As": {"number": 0.167, "median_distance_angstrom": 2.484}, "Ge": {"number": 0.983, "median_distance_angstrom": 2.504}, "Si": {"number": 1.783, "median_distance_angstrom": 2.393}, "Te": {"number": 0.167, "median_distance_angstrom": 2.636}}, "Ge": {"As": {"number": 0.328, "median_distance_angstrom": 2.504}, "Ge": {"number": 1.244, "median_distance_angstrom": 2.513}, "Si": {"number": 0.956, "median_distance_angstrom": 2.418}, "Te": {"number": 1.206, "median_distance_angstrom": 2.706}}, "Si": {"As": {"number": 0.615, "median_distance_angstrom": 2.393}, "Ge": {"number": 0.989, "median_distance_angstrom": 2.418}, "Si": {"number": 1.356, "median_distance_angstrom": 2.353}, "Te": {"number": 1.04, "median_distance_angstrom": 2.547}}, "Te": {"As": {"number": 0.054, "median_distance_angstrom": 2.636}, "Ge": {"number": 1.167, "median_distance_angstrom": 2.706}, "Si": {"number": 0.973, "median_distance_angstrom": 2.547}, "Te": {"number": 0.043, "median_distance_angstrom": 2.93}}}, "spectrum": {"note": "Near and below the gap it includes the defect states that so fast a quench leaves. There one cell's transition can dominate, and so coarse a mesh can exaggerate it. Points that those lowest transitions dominate are left out.", "photon_energy_ev": [0.1, 1.1, 1.6, 2.1, 2.6, 3.1, 3.6], "epsilon_2": [0.0, 5.829, 7.589, 10.327, 12.81, 14.826, 15.872]}, "each_cells_hse06_gap_between_levels_at_gamma_ev": [0.404, 0.477, 0.605, 0.511, 0.726, 0.532], "hse06_shift_of_the_spectrum_ev": 0.287, "each_cells_refractive_index": [4.186, 4.248, 4.537, 3.932, 4.076, 4.17], "notes_on_the_results": {"why_null": "Values of youngs_modulus_gpa and reuss_lower_bound_on_youngs_modulus_gpa that aren't known to be sound are left out.", "remarks": ["Cell 1 gave no response to a field. As VASP had left it, its gap in r²SCAN is under 0.25 eV, which is too narrow for a finite field.", "Cell 2 gave no response to a field. As VASP had left it, its gap in r²SCAN is under 0.25 eV, which is too narrow for a finite field.", "Cell 3 gave no response to a field. As VASP had left it, its gap in r²SCAN is under 0.25 eV, which is too narrow for a finite field.", "Cell 4 gave no response to a field. As VASP had left it, its gap in r²SCAN is under 0.25 eV, which is too narrow for a finite field.", "HSE06's highest filled and lowest empty levels at Γ may be a defect's.", "HSE06's shift is how much further apart it puts the six levels on each side of the gap, on average, than r²SCAN does.", "Tauc's line is fitted to the cells' mean r²SCAN spectrum of independent electrons, raised by HSE06's shift, where α is 100,000 to 400,000 cm⁻¹.", "The cells that have a spectrum have a mean density of 4.684 g/cm³.", "These cells' mean spectrum absorbs at the index's wavelength (α is about 40,000 cm⁻¹), so that figure is the real part."]}, "run_times": ["melt and quench on a learned NEP in LAMMPS, and an anneal on PET-MAD-S 1.6, 6 runs (100 atoms): 1,315 to 1,754 s each on 4 vCPUs (AMD EPYC).", "r²SCAN+rVV10 relaxation in our DFT code, 6 runs (100 atoms): 74 to 141 s each on 8 vCPUs (AMD EPYC, Intel Xeon).", "r²SCAN optical spectrum and HSE06 levels in our DFT code, 6 runs (100 atoms): 97 to 315 s each on 16 vCPUs (AMD EPYC, Intel Xeon)."]}